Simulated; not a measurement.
{"formula": "NiPtIrO6", "space_group": "P-31c", "property": "surface energy and work function", "of": {"face": "(0 0 0 1)", "termination": "half a plane of Ni, with 3 O at 1.08 Å beneath it as cut"}, "method": {"name": "r²SCAN on a slab", "program": "dft", "known_error": "In our r²SCAN tests on four faces of Fe and Ni, work functions were 0.25 to 1.0 eV too low, and Fe's mean surface energy matched measurement; other magnets' are untested."}, "notes": ["The slab was started in the crystal's magnetic order, and no other was tried at the face.", "The surface stress is rough: in our test on one face of a metal, it went from 0.8 to 1.9 N/m with the mesh and the thickness.", "The moments are sizes, for each element's outermost atoms, however deep those lie. Each is within a sphere whose radius is about 0.4 of its atom's shortest bond, so a change in that bond at the face changes the value by that alone.", "The cut leaves half of one plane on each side, and a face that ends in a whole plane can have very different values.", "The cut breaks 13.4 Ni–O (2.06 Å) bonds per nm², for the two new faces together.", "The slab's atoms weren't shaken in DFT, so any distortion that orders the orbitals at the face may have been missed. In our tests with a U on six faces whose ions have a choice of orbitals, shaking lowered two surface energies, by 12 and 23%.", "The slab is bare and stoichiometric. A learned potential (PET-OMat) chose its cut and starting positions, from which r²SCAN relaxed it. A reconstruction may have been missed, and no other thickness was tried.", "The values leave out spin–orbit coupling.", "The remaining notes are on the crystal's structure and ground state.", "Without a U, r²SCAN can turn an insulating oxide or halide with moments into a metal.", "The magnetic orders were compared without spin–orbit coupling, which is strong on Ir, and can change which is lowest.", "r²SCAN can give a metal moments that are too large, or that the real one lacks, and can choose the wrong order."], "caution": "Some of these results are doubtful; see the notes after them.", "values": {"surface_energy_J_per_m2": 0.66, "work_function_eV": 6.27, "tensile_surface_stress_averaged_over_directions_N_per_m": -1.9, "outer_atoms_move_out_from_slab_middle_A": {"Ni": -0.59}, "moment_within_spheres_of_topmost_atoms_μB": {"Ni": 1.41, "Ir": 0.84}, "their_moment_within_spheres_in_the_crystal_μB": {"Ni": 1.49, "Ir": 0.9}}, "structure": {"cell": {"a": 5.076, "c": 8.552}, "sites": [["Ni", "2b", 0, 0, 0], ["Pt", "2c", "1/3", "2/3", 0.25], ["Ir", "2d", "2/3", "1/3", 0.25], ["O", "12i", 0.0077, 0.3507, 0.6261]], "relaxed_in": "r²SCAN", "starting_structure": "a calculated one from the Alexandria database", "slab": {"atoms": 72, "thickness_A": 17.1, "surface_cell": {"a": 5.08, "b": 8.79, "gamma": 90.0}}}, "ground_state": {"method": "r²SCAN", "program": "dft", "energy_above_hull_meV_per_atom": 121, "magnetic_order": "ferrimagnetic", "kind_of_order_is_decided_in_this_method": false}, "notes_on_the_results": {"notes": ["In r²SCAN+U (U = 2.4 eV on Ni) the crystal is a metal. Here it's relaxed and cut without the U, which our slabs keep only for closed shells, or for magnets with a clear gap. The slab's d or f electrons may still have settled in other orbitals than the crystal's, which isn't checked directly.", "Another cut of this face gives 0.76 J/m², as the mean of its two sides.", "The remaining notes are on the crystal's structure and ground state.", "The magnetic order is undecided, since the lowest states are too close to rank with confidence.", "The Ni and Ir ions lie on a symmetry axis and, by a rough count from the net moment, may have their d level partly filled, and no run started from a Jahn–Teller distortion that alternates from ion to ion. So r²SCAN could have missed a gap that needs such a distortion, or an order of the orbitals or charges.", "Spin–orbit coupling takes the ground state's density of states at the Fermi level from 0.19 to 0.33 per eV per atom."]}, "run_times": {"this_property": ["The learned potential PET-OMat, first guess at the structure, which DFT may not use (18 atoms): 10 s on 4 vCPUs (AMD EPYC).", "The learned potential PET-OMat, screening and relaxations of candidate slabs, 4 runs: from 1.9 min (at most 96 atoms, 1 face) to 6.8 min (at most 96 atoms, 11 faces) on 16 vCPUs (AMD EPYC), summing to 16 min.", "r²SCAN relaxation in a fixed cell, 5 runs (spin-polarised, cell with vacuum): from 2.3 min (36 atoms, 64 k-points, 6 steps) to 5.7 min (72 atoms, 24 k-points, 8 steps) on 16 vCPUs, summing to 17 min.", "r²SCAN single point, 9 runs (spin-polarised): from 40 s (18 atoms, 968 k-points) to 11 min (72 atoms, 55 k-points, cell with vacuum) on 16 vCPUs, summing to 33 min.", "Together these used 18 vCPU-hours.", "These runs were for 5 cuts of its faces together."]}}